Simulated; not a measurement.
{"formula": "Cu", "space_group": "Fm-3m", "property": "the elastic constants, and the bulk, shear and Young's moduli", "method": {"name": "small strains, starting from the crystal as relaxed in PBEsol", "program": "our DFT code", "run_in": "PBEsol", "as_run": ["Our DFT code strained the relaxed crystal, in PBEsol."], "in_general": "The cell is strained slightly along each independent direction, its atoms are relaxed, and the elastic constants are read from the stresses, in the ground state's own method and magnetic order. The moduli are Hill's means for a dense polycrystal at 0 K. They say how a perfect crystal gives at first, and nothing of when it yields or breaks. Our DFT code, VASP or ABINIT gives the forces and stresses, and our own scripts fit the constants to them. Outside our DFT code they also relax the atoms, and they correct VASP's stress for its cutoff."}, "notes": ["Our DFT code strained the relaxed crystal, in PBEsol."], "values": {"bulk_modulus_in_GPa": 169, "shear_modulus_in_GPa": 60, "Young's_modulus_in_GPa": 161}, "structure": {"cell": {"a": 3.563}, "sites": [["Cu", "4a", 0, 0, 0]], "relaxed_in": "PBEsol", "starting_structure": "a measured one from the Crystallography Open Database"}, "notes_on_the_results": {"notes": ["Elastic constants in GPa (atoms relaxed under strains of about 2%): C₁₁ = 210, C₁₂ = 148, C₄₄ = 93.9.", "A polycrystal, by Hill's mean: bulk modulus 169 GPa, shear modulus 60.2 GPa, Young's modulus 161 GPa, Poisson's ratio 0.34."]}, "run_times": {"this_calculation": ["Our DFT code, PBEsol relaxation in a fixed cell for the elastic constants, 2 runs (1 atom, 32×32×32 k-mesh, 1 step): 8 to 9 s each on 4 vCPUs (AMD EPYC)."]}}